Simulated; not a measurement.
{"formula": "Ca11Si4O18S", "space_group": "I4/mmm", "property": "Seebeck coefficient against doping and temperature", "of": {"carriers": "electrons"}, "method": {"name": "Boltzmann equation at a constant relaxation time, on HSE06's bands with spin–orbit coupling, as our own script fitted them to its levels and r²SCAN's", "program": "The DFT code and BoltzTraP2 26.3.1", "known_error": "In our only tests with gaps over 1 eV in r²SCAN, on three oxides and TiCoSb, whose gaps reach 2.2 eV, it fell short of all 14 measured coefficients, typically by a third."}, "notes": ["BoltzTraP2 interpolated the bands from 110 k-points that symmetry leaves distinct, and misses further points near the edges by about 4 meV.", "Each mass is that of one parabolic band with as many electrons and the same conductivity or Seebeck coefficient.", "The values without an axis are for grains of all orientations side by side.", "While one sign of carrier conducts, the coefficient depends on how the relaxation time changes with energy, and not on its length. The second set of values has scattering in proportion to the density of states, which in doped crystals missed measurements by more, nearly always falling short, and sometimes had the wrong sign.", "The highest power factor is sought among the dopings of 10¹⁷ to 10²¹ per cm³ that give the coefficient the carriers' own sign, and leave the Fermi level within 0.5 eV of the gap.", "Doping only moves the Fermi level in the static crystal's bands, which is crude at 10²¹ per cm³. Phonon drag and polarons are left out, and whether the crystal can be so doped or so heated isn't calculated.", "The remaining notes are on the crystal's structure and ground state.", "A measured crystal that otherwise matches it is reported with a distortion to a lower symmetry, which the calculated one lacks.", "The gap in r²SCAN is typically 20 to 30% too narrow, by our tests."], "caution": "Some of these results are doubtful; see the notes after them.", "values": {"net_doping_per_cm3": [1e+18, 1e+19, 1e+20, 1e+21], "seebeck_coefficient_microvolt_per_K": {"300 K": [-389, -200, -63, null], "600 K": [-481, -286, -116, null], "900 K": [-535, -338, -157, null]}, "seebeck_coefficient_with_scattering_by_density_of_states_microvolt_per_K": {"300 K": [-339, -156, -39, null], "600 K": [-430, -237, -78, null], "900 K": [-482, -287, -112, null]}, "seebeck_coefficient_by_axis_microvolt_per_K": {"a": {"300 K": [-389, -200, -63, null], "600 K": [-481, -286, -116, null], "900 K": [-535, -338, -156, null]}, "c": {"300 K": [-389, -200, -63, null], "600 K": [-480, -286, -116, null], "900 K": [-535, -338, -157, null]}}, "conductivity_over_relaxation_time_1e18_per_ohm_m_s": {"300 K": [0.062, 0.61, 5.8, null], "600 K": [0.059, 0.59, 5.6, null], "900 K": [0.057, 0.57, 5.5, null]}, "conductivity_over_relaxation_time_by_axis_1e18_per_ohm_m_s": {"a": {"300 K": [0.064, 0.63, 6.0, null], "600 K": [0.062, 0.61, 5.9, null], "900 K": [0.059, 0.59, 5.7, null]}, "c": {"300 K": [0.057, 0.57, 5.3, null], "600 K": [0.055, 0.54, 5.2, null], "900 K": [0.053, 0.53, 5.1, null]}}, "fermi_level_above_the_conduction_band_bottom_eV": {"300 K": [-0.05, 0.02, 0.17, null], "600 K": [-0.16, -0.03, 0.15, null], "900 K": [-0.29, -0.1, 0.13, null]}, "conductivity_mass_in_electron_masses": {"300 K": [0.46, 0.46, 0.49, null], "600 K": [0.47, 0.48, 0.5, null], "900 K": [0.49, 0.49, 0.51, null]}, "seebeck_mass_in_electron_masses": {"300 K": [0.44, 0.45, 0.46, null], "600 K": [0.45, 0.45, 0.46, null], "900 K": [0.46, 0.46, 0.47, null]}, "highest_power_factor_over_relaxation_time_1e10_W_per_m_K2_s": {"300 K": 2.8, "600 K": 7.6, "900 K": 14}, "doping_at_that_power_factor_per_cm3": {"300 K": 3e+19, "600 K": 7e+19, "900 K": 1e+20}, "seebeck_coefficient_at_that_power_factor_microvolt_per_K": {"300 K": -130, "600 K": -135, "900 K": -138}, "gap_of_these_bands_eV": 4.99}, "structure": {"cell": {"a": 10.425, "c": 8.829}, "sites": [["Ca", "2a", 0, 0, 0], ["Ca", "4c", 0, 0.5, 0], ["Ca", "16n", 0, 0.2492, 0.3011], ["Si", "8h", 0.2107, 0.2107, 0], ["O", "4d", 0, 0.5, 0.25], ["O", "16l", 0.1813, 0.3642, 0], ["O", "16m", 0.1446, 0.1446, 0.149], ["S", "2b", 0, 0, 0.5]], "relaxed_in": "r²SCAN", "starting_structure": "a measured one from the Crystallography Open Database"}, "ground_state": {"method": "r²SCAN", "program": "dft", "energy_above_hull_meV_per_atom": 21, "magnetic_order": "none"}, "notes_on_the_results": {"notes": ["The bands are r²SCAN's, corrected by a fit to HSE06's own levels at 58 k-points. Near the edges the fit misses a point that is left out of it by about 30 meV, on average.", "The bands have a gap of 4.99 eV, against a gap of 4.18 eV in r²SCAN with spin–orbit coupling.", "Within 0.3 eV of their bottom, the conduction bands have minima at Γ (one valley). Near the valence band's top the fit misses one of HSE06's own levels by 104 meV.", "A null Seebeck coefficient at one doping is where the Fermi level would lie over 0.5 eV beyond the gap, which wasn't calculated.", "The remaining notes are on the crystal's structure and ground state.", "The crystal's relaxation began in space group I-4m2 with 34 atoms in the primitive cell, and ended within 0.03 Å of the higher symmetry of space group I4/mmm."]}, "run_times": {"this_property": ["r²SCAN+SOC single point with band energies, 7 runs (34 atoms, 3×3×3 k-mesh): from 17 s (bands at 4 k-points) to 66 s (bands at 34 k-points) on 16 vCPUs (AMD EPYC), summing to 4.8 min.", "Gaussian-process model of a hybrid's correction to the bands, 5 runs: 1 to 3 s each on 4 vCPUs (AMD EPYC), summing to 9 s.", "HSE06+SOC single point with band energies, 9 runs (34 atoms, 2×2×2 k-mesh, bands at 6 k-points, light settings): 55 to 79 s each on 32 vCPUs (AMD EPYC), summing to 11 min.", "BoltzTraP2, band interpolation and Boltzmann transport (34 atoms, 11 bands, 110 irreducible k-points): 4 s on 4 vCPUs (AMD EPYC).", "BoltzTraP2, band interpolation and search for valleys (34 atoms, 11 bands, 110 irreducible k-points): 2 s on 4 vCPUs (AMD EPYC).", "Together these used 7.0 vCPU-hours."]}}